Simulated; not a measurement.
{"formula": "K3AlF6", "space_group": "I4/m", "property": "relaxed structure and ground state", "method": {"name": "revPBE+D3", "program": "dft", "in_general": "The crystal is relaxed with density functional theory in a plane-wave PAW code, using revPBE+D3, with spin. That is revPBE, a GGA functional, with the D3(BJ) correction for dispersion forces. DFT starts from a learned potential's guess (PET-MAD or PET-OMat) where that lies near the starting structure, and from the starting structure too where the guess goes far. A few collinear magnetic orders are tried wherever a moment survives, and the relaxation keeps the starting symmetry unless such an order lowers it. All this is at 0 K, for perfectly ordered crystals, without zero-point energy, spin–orbit coupling or a Hubbard U.", "caveats": ["This is β-K₃AlF₆, which is stable only when hot. The form at room temperature is a far larger superstructure, with other rotations of the AlF₆ octahedra."]}, "structure": {"cell": {"a": 13.53, "c": 8.73}, "sites": [["K", "2a", 0, 0, 0], ["K", "4d", 0, 0.5, 0.25], ["K", "8h", 0.2358, 0.4114, 0], ["K", "16i", 0.1046, 0.2147, 0.2273], ["Al", "2b", 0, 0, 0.5], ["Al", "8h", 0.0934, 0.6969, 0], ["F", "4e", 0, 0, 0.2911], ["F", "8h", 0.0351, 0.3506, 0], ["F", "8h", 0.0432, 0.8221, 0], ["F", "8h", 0.1408, 0.572, 0], ["F", "8h", 0.2204, 0.7491, 0], ["F", "8h", 0.3773, 0.5624, 0], ["F", "16i", 0.0948, 0.699, 0.2121]], "relaxed_in": "revPBE+D3", "starting_structure": "a calculated one from the Materials Project", "before_relaxation": {"space_group": "I4/m", "cell": {"a": 13.239, "c": 8.56}, "sites": [["K", "2a", 0, 0, 0], ["K", "4d", 0, 0.5, 0.25], ["K", "8h", 0.2368, 0.412, 0], ["K", "16i", 0.1064, 0.2148, 0.226], ["Al", "2b", 0, 0, 0.5], ["Al", "8h", 0.0927, 0.6957, 0], ["F", "4e", 0, 0, 0.2902], ["F", "8h", 0.0385, 0.3467, 0], ["F", "8h", 0.0479, 0.8236, 0], ["F", "8h", 0.1353, 0.5682, 0], ["F", "8h", 0.2222, 0.7432, 0], ["F", "8h", 0.3762, 0.5618, 0], ["F", "16i", 0.0942, 0.6976, 0.2126]]}}, "values": {"volume_Å3_per_atom": 15.98, "density_g_per_cm3": 2.68, "formation_energy_eV_per_atom": -3.17, "band_gap_eV": 6.76, "least_direct_gap_eV": 6.76, "magnetic_order": "none"}, "notes_on_the_results": {"notes": ["Relaxed K₃AlF₆: space group I4/m, 50 atoms in the primitive cell, 15.98 Å³ per atom, 2.68 g/cm³", "Neighbours: K1 has 6 F (4 at 2.48 and 2 at 2.54 Å) [KF₆ octahedron]. K2 has 12 F (4 at 3.00, 4 at 3.01 and 4 at 3.06 Å) [KF₁₂ cuboctahedron]. K3 has 7 F at 2.52 to 2.84 Å [distorted KF₇ pentagonal bipyramid]. K4 has 11 F at 2.75 to 3.28 Å. Al1 and Al2 have 6 F at 1.81 to 1.86 Å [AlF₆ octahedron]. F1 and F4 have 1 Al at 1.81 to 1.82 Å and 5 K (1 at 2.52 to 2.54 and 4 at 3.06 to 3.28 Å). F2 has 1 Al at 1.85 Å and 5 K (1 at 2.84, 2 at 2.86 and 2 at 3.01 Å). F3 has 1 Al at 1.83 Å and 5 K (1 at 2.48, 2 at 2.86 and 2 at 3.21 Å). F5 has 1 Al at 1.86 Å and 5 K (1 at 2.59, 2 at 2.80 and 2 at 3.20 Å). F6 has 1 Al at 1.86 Å and 4 K (2 at 2.75, 1 at 2.77 and 1 at 2.80 Å). F7 has 1 Al at 1.85 Å and 5 K (1 at 2.56 and 4 at 2.92 to 3.12 Å). The shortest K–Al distance is 3.54 Å and K–K 3.60 Å.", "Formation energy: −3.170 eV per atom, from bcc K (space group Im-3m), fcc Al (space group Fm-3m) and F₂ molecules.", "Magnetism: no moments survive from a start with parallel spins.", "Band gap (revPBE+D3): 6.76 eV, direct, at Γ."]}, "run_times": {"this_calculation": ["The learned potential PET-MAD, first guess at the structure, which DFT may not use (50 atoms): 13 s on 4 vCPUs (Intel Xeon).", "revPBE+D3 single point, 2 runs (50 atoms): 8 s (3×3×3 k-mesh, spin-polarised) and 10 s (45 k-points) on 16 vCPUs (AMD EPYC).", "revPBE+D3 relaxation (50 atoms, 3×3×3 k-mesh, 6 steps): 14 s on 16 vCPUs (Intel Xeon).", "revPBE+D3 single point with band energies, 2 runs (50 atoms, 3×3×3 k-mesh): 9 s (bands at 3 k-points) and 22 s (bands at 38 k-points) on 16 vCPUs.", "s-dftd3, D3 dispersion energies at several volumes (50 atoms): 1 s on 4 vCPUs (Intel Xeon).", "Together these used 18 vCPU-minutes."]}}